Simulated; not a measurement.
{"formula": "Sr2Cu3AgP4", "space_group": "P-4m2", "property": "relaxed structure and formation energy", "method": {"name": "r²SCAN", "program": "dft", "known_error": "On compounds other than oxides and halides in our tests, it missed measured formation enthalpies by 0.06 eV per atom and volumes by 1.6% on average. Its competing phases and elements may have used any of our builds. Put on one zero, their energies agreed within 0.13 meV per atom in nine of ten, but about one magnetic run in fifty ended in another state."}, "notes": ["A learned potential took the relaxation's first steps, and DFT finished it. No distortion of lower symmetry was looked for, except any that an order of spins or orbitals brings, so the crystal may be unstable against one.", "The hull is built from a list of measured and predicted phases of these elements, in the same method. Most of those were relaxed by a learned potential and then loosely by DFT, which in a few left the potential's cell as it was.", "In our tests the cohesive energies of 22 transition metals missed by 0.4 eV per atom on average, and a compound carries its elements' errors in proportion.", "The states at the Fermi level are averaged over about 0.1 eV.", "A label such as Cu1 counts that element's sites, in the structure's order.", "The formation energy is relative to fcc Sr (ferromagnetic in r²SCAN, unlike the real metal; the moments lower that metal by about 8 meV per Sr atom), fcc Cu, fcc Ag and black P (measured enthalpies usually start from red P or else from white P, which lies higher).", "Our list of phases has no other structure of this formula, so none was compared."], "structure": {"cell": {"a": 4.226, "c": 9.875}, "sites": [["Sr", "2g", 0, 0.5, 0.2555], ["Cu", "1a", 0, 0, 0], ["Cu", "2g", 0, 0.5, 0.6148], ["Ag", "1b", 0.5, 0.5, 0], ["P", "1c", 0.5, 0.5, 0.5], ["P", "1d", 0, 0, 0.5], ["P", "2g", 0, 0.5, 0.8559]], "relaxed_in": "r²SCAN", "before_relaxation": {"source": "a calculated one from the Alexandria database", "space_group": "P-4m2", "cell": {"a": 4.264, "c": 9.89}, "sites": [["Sr", "2g", 0, 0.5, 0.2567], ["Cu", "1a", 0, 0, 0], ["Cu", "2g", 0, 0.5, 0.6154], ["Ag", "1b", 0.5, 0.5, 0], ["P", "1c", 0.5, 0.5, 0.5], ["P", "1d", 0, 0, 0.5], ["P", "2g", 0, 0.5, 0.8566]]}}, "values": {"formation_energy_eV_per_atom": -0.58, "energy_above_hull_meV_per_atom": 81, "cohesive_energy_eV_per_atom": 3.75, "band_gap_eV": 0.0, "states_at_fermi_level_per_eV_per_atom": 0.38, "unenhanced_sommerfeld_coefficient_mJ_per_K2_per_mol_of_atoms": 0.91, "density_g_per_cm3": 5.63, "volume_Å3_per_atom": 17.64, "magnetic_order": "none", "dimensions_of_bonding": 3, "is_polar": false, "nearest_neighbours_Å": {"Cu–P": 2.38, "Ag–P": 2.55, "Sr–P": 3.18}, "neighbours": {"Sr": "8 P (4 at 3.18 and 4 at 3.21 Å), 6 Cu (4 at 3.25 and 2 at 3.29 Å) and 2 Ag at 3.29 Å", "Cu1": "4 P at 2.55 Å, 4 Ag at 2.99 Å and 4 Sr at 3.29 Å [CuP₄ tetrahedron]", "Cu2": "5 P (1 at 2.38 and 4 at 2.40 Å) [distorted CuP₅ square pyramid]", "Ag": "4 P at 2.55 Å, 4 Cu at 2.99 Å and 4 Sr at 3.29 Å [AgP₄ tetrahedron]", "P1 and P2": "4 Cu at 2.40 Å and 4 Sr at 3.21 Å", "P3": "3 Cu (1 at 2.38 and 2 at 2.55 Å), 2 Ag at 2.55 Å and 4 Sr at 3.18 Å"}, "shortest_distances_of_other_pairs_Å": {"Cu–Cu": 3.75}, "lowest_mixture_of_other_formulas": [{"formula": "Sr2Cu3P4", "space_group": "Ibam", "share_of_atoms": 0.9, "formation_energy_eV_per_atom": -0.734, "structure_is_by_analogy": true}, {"formula": "Ag", "share_of_atoms": 0.1}], "energy_above_that_mixture_meV_per_atom": 81}, "notes_on_the_results": {"notes": ["Through its 8 P, Sr shares faces with 4 Sr and 5 Cu, edges with 4 Sr, 2 Cu and 2 Ag, and corners with 4 Sr, 8 Cu and 4 Ag. Through its 4 P, Cu1 shares edges with 4 Sr and 4 Ag, and corners with 8 Sr and 8 Cu (Cu–P–Cu 112 to 124°). Through its 5 P, Cu2 shares faces with 5 Sr, edges with 4 Cu, and corners with 4 Sr, 6 Cu (Cu–P–Cu 124°) and 2 Ag. Through its 4 P, Ag shares edges with 4 Sr and 4 Cu, and corners with 8 Sr, 4 Cu and 4 Ag (Ag–P–Ag 112°).", "No lower state came from starting with parallel spins."]}, "run_times": {"relaxation_and_ground_state": ["The learned potential PET-MAD, first guess at the structure, which DFT may not use (10 atoms): 13 s on 4 vCPUs (AMD EPYC).", "r²SCAN single point, 5 runs (10 atoms): from 12 s (196 k-points, light settings) to 22 s (486 k-points) on 4 vCPUs (AMD EPYC), summing to 88 s.", "r²SCAN relaxation, 2 runs (10 atoms): 10 s (256 k-points, 5 steps) and 13 s (486 k-points, 4 steps) on 16 vCPUs (AMD EPYC).", "r²SCAN single point with band energies (10 atoms, 256 k-points, bands at 126 k-points): 16 s on 16 vCPUs (AMD EPYC).", "Together these used 17 vCPU-minutes."]}}